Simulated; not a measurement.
{"formula": "Cs2Zn(CO3)2", "space_group": "R-3m", "property": "refractive index and optical absorption", "method": {"name": "r²SCAN+rVV10 by independent particles, moved to HSE06's gap, without excitons, local fields, phonons or spin–orbit coupling", "program": "dft", "known_error": "In our tests on 54 crystals with direct gaps over 1.2 eV, it missed the refractive index measured below the gap by 3% on average, while Abbe numbers were about a quarter too high, and absorption near the edge was often only half the measured."}, "notes": ["Local fields, which are strong in a molecule or a molecular ion, would lower the index most along its bonds, and can halve the birefringence, though they hardly changed a carbonate's.", "The remaining notes are on the crystal's structure and ground state.", "The gap in r²SCAN+rVV10 is typically 20 to 30% too narrow, by our tests."], "caution": "The crystal's structure or ground state is in some doubt; see the notes after the results.", "values": {"refractive_index_at_long_wavelengths": 1.69, "electronic_permittivity": 2.86, "refractive_index_at_589_nm": 1.71, "refractive_index_at_589_nm_by_polarisation": {"across c": 1.76, "along c": 1.6}, "birefringence_at_long_wavelengths": 0.144, "birefringence_at_589_nm": 0.153, "abbe_number": 60, "onset_of_direct_absorption_at_1_per_μm_eV": 6.54, "onset_above_band_gap_eV": 1.3, "onset_of_direct_absorption_at_10_per_μm_eV": 6.82, "direct_absorption_at_589_nm_per_μm": 0, "efficiency_of_an_ideal_solar_cell_0.5_μm_thick_by_direct_absorption_percent": 0.0}, "structure": {"cell": {"a": 5.273, "c": 20.333}, "sites": [["Cs", "6c", 0, 0, 0.2138], ["Zn", "3a", 0, 0, 0], ["C", "6c", 0, 0, 0.39], ["O", "18h", 0.1415, 0.8585, 0.6079]], "relaxed_in": "r²SCAN+rVV10", "starting_structure": "a calculated one from the Alexandria database"}, "ground_state": {"method": "r²SCAN+rVV10", "program": "dft", "energy_above_hull_meV_per_atom": 75, "magnetic_order": "none"}, "notes_on_the_results": {"notes": ["Every transition is moved up by 1.38 eV, which makes the least direct gap 5.24 eV, as in HSE06. That is also its band gap.", "The transition across r²SCAN+rVV10's least direct gap, at Γ, is forbidden or nearly so: its Kane energy 2|p|²/m is under 0.01 eV. The first transition at that point whose mean Kane energy is 1 eV or more lies 1.37 eV higher.", "Direct absorption that is under 1 per μm, but can still matter in a thick piece, begins at the least direct gap of 5.24 eV.", "Some polarisation reaches 1 per μm at 6.53 eV, and at 7.11 eV all of them do, a spread of 0.58 eV. By axis, it is first reached at 6.53 eV across c and 7.11 eV along c.", "Up to 12 eV, the mean ε₂, smoothed by 0.1 eV, has peaks of 2.6 at 8.3 eV, 2.6 at 9.5 eV and 2.9 at 10.8 eV.", "The onsets share the error of HSE06's gap. In our tests on crystals other than halides to which it gave 4 to 6 eV, HSE06 missed 14 measured band gaps by 0.4 eV on average, nearly always too narrow, and 28 edges of absorption by as much, either way.", "The remaining notes are on the crystal's structure and ground state.", "The crystal's strongest bonds, judged by their lengths, formed layers before its relaxation, and now form a three-dimensional network."]}, "run_times": {"this_property": ["HSE06 single point with band energies (11 atoms, 36 k-points, bands at 2 k-points): 7 s on 16 vCPUs (Intel Xeon).", "r²SCAN+rVV10 single point with independent-particle optics (11 atoms, 108 k-points, 72 bands, k·p interpolation between the k-points): 25 s on 4 vCPUs (Intel Xeon).", "r²SCAN+rVV10 single point with independent-particle optics (11 atoms, 108 k-points, 1 k-point for the optics, 21 empty bands): 19 s on 4 vCPUs (Intel Xeon).", "Together these used 4.8 vCPU-minutes."]}}